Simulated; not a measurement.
{"formula": "NiPdPtCu", "space_group": "I-4m2", "property": "magnetocrystalline anisotropy and orbital moments", "method": {"name": "r²SCAN with spin–orbit coupling, in the projected form, by second variation, summed by tetrahedra", "program": "dft", "known_error": "On 20 ferromagnetic metals in our tests, given their measured structures and orders, it had the measured easy direction for 16 and the anisotropy constant within a factor of two for 10, but another order can reverse its sign. r²SCAN has no unique form for spins that can tilt. On 60 random magnets with small cells, in the DFT code but with smearing, older PAW data and coarser k-meshes, the spin–orbit part in its multicollinear form, which we trust less, differed from the projected form's by a median of 21%, and had the other sign for 6. In the projected form, second variation came within 10% of self-consistent runs for 56 of the 58 of those that had both."}, "notes": ["With so heavy an element, second variation can be a third off a self-consistent result.", "The remaining notes are on the crystal's structure and ground state.", "r²SCAN can give a metal moments that are too large, or that the real one lacks, and can choose the wrong order."], "values": {"anisotropy_constant_MJ_per_m3": -2.86, "anisotropy_energy_meV_per_magnetic_atom": -0.94, "easy_plane_at_right_angles_to": "c", "direction_is_clear_of_the_k_point_error": true, "field_that_turns_it_out_of_the_plane_T": 20, "spin_magnetisation_T": 0.35, "orbital_moments_μB": {"spins along c": {"Ni": 0.08, "Pd": -0.009, "Pt": 0.1, "Cu": -0.002}, "spins along a": {"Ni": 0.041, "Pd": 0.006, "Pt": 0.112, "Cu": -0.004}}}, "structure": {"cell": {"a": 3.881, "c": 7.006}, "sites": [["Ni", "2a", 0, 0, 0], ["Pd", "2c", 0, 0.5, 0.25], ["Pt", "2d", 0, 0.5, 0.75], ["Cu", "2b", 0, 0, 0.5]], "relaxed_in": "r²SCAN", "starting_structure": "a calculated one from the Alexandria database"}, "ground_state": {"method": "r²SCAN", "program": "dft", "energy_above_hull_meV_per_atom": 25, "magnetic_order": "ferromagnetic"}, "notes_on_the_results": {"notes": ["Spin–orbit coupling is added to the collinear state by second variation. In r²SCAN the spin moments within atomic spheres are Ni 1.09, Pd 0.24, Pt 0.30, Cu 0.04 μB. The magnetic atoms are taken to be those of Ni.", "The spins lie in the plane at right angles to c. Along c they cost 0.94 meV per magnetic atom more, so K = −2.86 MJ/m³, to within about 0.51 from the k-points and how they are summed.", "In meV per magnetic atom, the energy along a less that along c is made of −0.61 from spin–orbit coupling in second variation with smearing, −0.34 from removing the smearing and +0.00 from the dipolar fields between the atoms (without a sample's shape). Half the change in each element's spin–orbit energy is Ni +0.41, Pd −0.01, Pt −0.86, Cu +0.04. That splits what two elements cause together equally between them, and would add up to the first part if second order were exact. The shares leave out what removing the smearing adds, so they are at best a rough guide to which element causes the anisotropy.", "Orbital moments are means over a site's atoms, projected on orthogonalised (Löwdin) atomic orbitals, in second variation, and positive where parallel to the atom's spin.", "As a magnet it has no easy axis, and so no magnetic hardness.", "The dipolar part is summed over the spin density of the run without spin–orbit coupling. It leaves out each atom's field on itself, taking an atom to be all the points that lie nearest to it.", "In its projected form, r²SCAN sees the spin density only along the direction that is being tested, so a tilt of the spins away from that direction has no exchange field.", "The finest k-mesh has 11,664 points. The directions' energies are summed on it by tetrahedra, which have no smearing but converge more slowly with the k-mesh. The density, the spin and orbital moments and the elements' shares have a Gaussian smearing of 0.1 eV. The PAW data and the cutoff, of 627 eV, are the defaults of the DFT code.", "The anisotropy is for 0 K, and includes the dipolar energy. We haven't tested the orbital moments against measurements. The anisotropy belongs to the distorted crystal, and can be quite different in space group F-43m, with which the relaxation began.", "The remaining notes are on the crystal's structure and ground state.", "The crystal's relaxation began in space group F-43m with 4 atoms in the primitive cell, and didn't keep that symmetry."]}, "run_times": {"this_property": ["r²SCAN single point (8 atoms, 432 k-points, spin-polarised): 27 s on 4 vCPUs (Intel Xeon).", "NumPy and SciPy, dipolar sum over the spin density: 3 s on 4 vCPUs (Intel Xeon).", "r²SCAN single point with force-theorem magnetic anisotropy, continued from the converged state, 2 runs (8 atoms, 432 k-points, spin-polarised): 4.6 min (3,456-point k-mesh for the non-self-consistent bands) and 11 min (11,664-point k-mesh for the non-self-consistent bands) on 4 vCPUs (Intel Xeon).", "Together these used 65 vCPU-minutes."]}}